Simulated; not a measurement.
{"formula": "SnI3Cl", "space_group": "P2_1", "property": "electric field gradients and quadrupole couplings", "method": {"name": "r²SCAN+rVV10", "program": "dft", "known_error": "In our tests on 74 crystals, 83 quadrupole couplings of various elements lay typically 10% from the measured ones, and within 25% four times in five, though small ones can be far off."}, "notes": ["The gradients are for atoms at rest. Vzz is the tensor's principal value of largest size. A coupling is the size of eQVzz/h, for the isotope's tabulated quadrupole moment Q (Stone, IAEA, INDC(NDS)-0833, 2021). A site's number counts its element's sites in the structure's order.", "Spin–orbit coupling is left out, which can move the gradients at and beside Sn and I. In our tests it moved some heavy elements' by next to nothing, and Bi's in Bi₂Se₃ by over half.", "The remaining notes are on the crystal's structure and ground state.", "With spin–orbit coupling a gap in r²SCAN+rVV10 is usually too narrow, so it needn't be nearer the real one than the gap without."], "caution": "The crystal's structure or ground state is in some doubt; see the notes after the results.", "values": {"sites": {"Sn": {"Vzz_1e21_V_per_m2": 2.78, "asymmetry": 0.72}, "I1": {"Vzz_1e21_V_per_m2": 87.9, "asymmetry": 0.04, "isotope": "127I", "quadrupole_coupling_size_MHz": 1463, "highest_NQR_line_MHz": 439}, "I2": {"Vzz_1e21_V_per_m2": 83.8, "asymmetry": 0.02, "isotope": "127I", "quadrupole_coupling_size_MHz": 1394, "highest_NQR_line_MHz": 418}, "I3": {"Vzz_1e21_V_per_m2": 83.5, "asymmetry": 0.02, "isotope": "127I", "quadrupole_coupling_size_MHz": 1390, "highest_NQR_line_MHz": 417}, "Cl": {"Vzz_1e21_V_per_m2": 22.3, "asymmetry": 0.05, "Vzz_axis": "along b (towards a neighbouring Sn)", "isotope": "35Cl", "quadrupole_coupling_size_MHz": 44.1, "highest_NQR_line_MHz": 22.0}}}, "structure": {"cell": {"a": 7.365, "b": 6.957, "c": 8.493, "beta": 90.2}, "sites": [["Sn", "2a", 0.1655, 0, 0.2509], ["I", "2a", 0.1762, 0.3765, 0.7502], ["I", "2a", 0.3392, 0.8728, 0.507], ["I", "2a", 0.3391, 0.8706, -0.0035], ["Cl", "2a", 0.1806, 0.3357, 0.2498]], "relaxed_in": "r²SCAN+rVV10", "starting_structure": "a calculated one from the Open Quantum Materials Database"}, "ground_state": {"method": "r²SCAN+rVV10", "program": "dft", "energy_above_hull_meV_per_atom": 24, "magnetic_order": "none"}, "notes_on_the_results": {"notes": ["Among the atoms of Cl, Vzz lies along 2 different directions.", "By Löwdin's projections, Cl's p orbital along the axis of Vzz holds 1.55 electrons, and the two across it 1.93 each on average. These counts move charge from anions to cations, so they compare only between sites with like neighbours, and to about 0.03 electron. In our tests such counts followed large changes of a gradient, but not always those of about 10%.", "The remaining notes are on the crystal's structure and ground state.", "The crystal's relaxation moved far from the starting structure.", "The crystal's structure is within 0.1 Å of space group Pmn2_1.", "In our tests on crystals of molecules, so narrow a gap in r²SCAN+rVV10 was typically 25 to 40% narrower than HSE06's, which may itself be too narrow."]}, "run_times": {"this_property": ["r²SCAN+rVV10 single point with electric field gradients (10 atoms, 90 k-points): 16 s on 16 vCPUs (Intel Xeon).", "r²SCAN+rVV10 single point (10 atoms, 90 k-points): 23 s on 16 vCPUs (Intel Xeon).", "Together these used 10 vCPU-minutes."]}}